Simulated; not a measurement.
{"formula": "MoN", "space_group": "P6_3mc", "property": "surface energy and work function", "of": {"face": "(0 0 0 1)", "terminations": ["half a plane of N, with 4 Mo at 1.36 Å beneath it as cut", "half a plane of N, with N at 0.18 Å beneath it as cut"]}, "method": {"name": "r²SCAN on a slab", "program": "dft", "known_error": "In our r²SCAN tests, work functions were 0.2 eV too low on average and up to 0.7 (37 faces of 16 crystals), and five elements' mean surface energies within 21% of measurement; compounds' are untested."}, "notes": ["The surface stress is rough: in our test on one face of a metal, it went from 0.8 to 1.9 N/m with the mesh and the thickness.", "The cut leaves half of one plane on each side, and a face that ends in a whole plane can have very different values.", "The cut breaks 42.1 Mo–N (2.13 to 2.22 Å) and 14.0 Mo–Mo (2.82 to 2.83 Å) bonds per nm², for the two new faces together.", "The slab's two sides differ, so its energy and stress are their means, and any pair of numbers is in the order of the terminations.", "The slab is bare and stoichiometric. A learned potential (PET-OMat) chose its cut and starting positions, from which r²SCAN relaxed it, with its middle held. A reconstruction may have been missed, and no other thickness was tried."], "values": {"mean_surface_energy_J_per_m2": 2.85, "work_function_eV": [5.31, 5.86], "mean_tensile_surface_stress_averaged_over_directions_N_per_m": -0.5, "outer_atoms_move_out_from_slab_middle_A": [{"N": -0.26}, {"N": {"least": -0.42, "greatest": -0.29}}]}, "measured": ["Measured on MoN (phase not stated): work function 5.33 eV (capacitor top electrode material)."], "structure": {"cell": {"a": 5.737, "c": 5.638}, "sites": [["Mo", "2a", 0, 0, 0], ["Mo", "6c", 0.4858, 0.5142, 0.0066], ["N", "2b", "1/3", "2/3", 0.7313], ["N", "6c", 0.1665, 0.8335, 0.263]], "relaxed_in": "r²SCAN", "starting_structure": "a measured one from the Crystallography Open Database", "slab": {"atoms": 64, "thickness_A": 11.3, "surface_cell": {"a": 5.74, "b": 9.94, "gamma": 90.0}}}, "ground_state": {"method": "r²SCAN", "program": "dft", "energy_above_hull_meV_per_atom": 33, "magnetic_order": "none"}, "notes_on_the_results": {"notes": ["Another cut of this face gives 3.13 J/m², as the mean of its two sides."]}, "run_times": {"this_property": ["The learned potential PET-OMat, first guess at the structure, which DFT may not use (16 atoms): 7 s on 4 vCPUs (Intel Xeon).", "The learned potential PET-OMat, screening and relaxations of candidate slabs, 3 runs (at most 112 atoms): from 81 s (1 face) to 5.2 min (12 faces) on 16 vCPUs, summing to 8.8 min.", "r²SCAN relaxation in a fixed cell, 4 runs (cell with vacuum): from 35 s (32 atoms, 49 k-points, 8 steps) to 3.7 min (64 atoms, 28 k-points, 12 steps) on 16 vCPUs (AMD EPYC), summing to 7.2 min.", "r²SCAN single point, 8 runs: from 12 s (16 atoms, 1,200 k-points) to 2.1 min (64 atoms, 60 k-points, cell with vacuum) on 16 vCPUs (AMD EPYC), summing to 8.8 min.", "Together these used 6.6 vCPU-hours.", "These runs were for 4 cuts of its faces together."]}}